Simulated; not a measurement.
{"formula": "CsBiO2", "space_group": "C2/c", "property": "lattice thermal conductivity", "of": {"temperature_K": 600}, "method": {"name": "the phonons' Boltzmann equation with three-phonon, four-phonon and isotope scattering, and wave-like tunnelling between branches, on forces from r²SCAN", "program": "The DFT code, phono3py 4.13 and FourPhonon 1.3, with our own scripts for the force constants", "known_error": "In our tests near 300 K, some in PBEsol, crystals that were too anharmonic for this method or had imaginary modes came out at 0.3 to 4 times the measured value."}, "notes": ["The crystal is taken as perfectly ordered, and any mixing of its elements on one kind of site, as in a solid solution, would usually lower the conductivity, and greatly if their masses differ widely.", "Wavevectors q are in the reciprocal axes of the conventional cell. After ≡ comes the shortest equivalent one.", "The vibrations are calculated without spin–orbit coupling, which can shift them with such heavy atoms."], "caution": "Some of these results are doubtful; see the notes after them.", "structure": {"cell": {"a": 8.308, "b": 9.403, "c": 5.976, "beta": 122.69}, "sites": [["Cs", "4e", 0, 0.1417, 0.25], ["Bi", "4e", 0, 0.5869, 0.25], ["O", "8f", 0.1752, 0.4469, 0.208]], "relaxed_in": "r²SCAN", "starting_structure": "a calculated one from the Materials Project"}, "values": {"conductivity_W_per_m_K": null}, "ground_state": {"method": "r²SCAN", "program": "dft", "energy_above_hull_meV_per_atom": 0, "magnetic_order": "none"}, "notes_on_the_results": {"notes": ["The conductivity isn't settled, since at 600 K the calculated widths of its phonons are on average 11.9% of their frequencies, and we trust this perturbation theory only up to 8%. Without four-phonon scattering, whose calculated rates are unsure once they are so high, the mean width would be 7.1%. The fitted force constants give no imaginary phonon.", "The solution itself came to 0.74 W/(m K), as a mean over directions. That and the figures below may be far off, and count as no values. In our tests, crystals that were too anharmonic mostly came out at 0.4 to 0.9 times their measured conductivities, but CuI at 4 times. The force constants were fitted to the forces in 178 randomly displaced supercells, with Born charges found by perturbation theory with r²SCAN.", "By direction, the solution came to 0.72 W/(m K) along a, 0.35 along b and 1.23 along c, and its principal values are 0.35, 0.63 and 1.25. The lowest lies along b.", "The heat capacity is 1.63 MJ/(m³ K). In displacements as large as classical thermal motion's, the cubic forces are 29% of the harmonic ones. The strongest bonds set that figure, which says little of a loosely held atom. Over all the modes, most of which carry little heat, the phonons' widths are on average 11.9% of their frequencies, and would be 7.1% without four-phonon scattering. Four-phonon collisions make 28% of the scattering of those that carry the heat.", "Half of the heat is carried by phonons below 32 cm⁻¹, and nine tenths below 311, in a spectrum that reaches 595 and whose widest gap runs from 430 to 469. Half is carried by free paths of over 5.2 nm, in modes that hold 1.8% of the heat capacity. Half is carried by phonons that are faster than 1.6 km/s, and half by those that live longer than 3.7 ps. These medians follow whichever modes still carry the heat, so more scattering can raise them. Those figures are of the mean over directions. In the worst one, half of the heat is carried by modes that hold 0.66% of the heat capacity, and the carriers' velocities have a median component that way of 0.89 km/s, and their lifetimes a median of 4.1 ps. In the best, those are 1.0%, 1.6 km/s and 3.5 ps.", "By frequency, in steps of 50 cm⁻¹ from zero, the shares of the heat are 68, 8, 2, 0, 5, 5, 3, 2, 0 and 2%, with 4% above 500. By branch, counted from the lowest at each wavevector, the first 6 carry 17, 25, 25, 1, 2 and 1%, and the other 18 together 29%.", "These are the 8 modes with the largest shares of the heat on this mesh of 1,386 wavevectors, each with its number of equivalent wavevectors, its frequency, speed and lifetime, and their joint share: branch 3 at q = (1/9, 0, −1/11), ×2, 18 cm⁻¹, 3.4 km/s, 22 ps, 2.7%; branch 3 at q = (1/9, 1/7, −1/11), ×4, 21 cm⁻¹, 3.1 km/s, 12 ps, 2.1%; branch 2 at q = (0, 0, 1/11), ×2, 13 cm⁻¹, 2.2 km/s, 29 ps, 1.5%; branch 3 at q = (0, 1/7, 1/11), ×4, 22 cm⁻¹, 3.0 km/s, 9.0 ps, 1.5%; branch 3 at q = (0, 0, 1/11), ×2, 20 cm⁻¹, 3.3 km/s, 12 ps, 1.5%; branch 3 at q = (1/9, 0, 0), ×2, 15 cm⁻¹, 3.0 km/s, 15 ps, 1.3%; branch 3 at q = (1/9, 1/7, 0), ×4, 17 cm⁻¹, 2.7 km/s, 9.8 ps, 1.3%; branch 2 at q = (0, 1/7, 1/11), ×4, 14 cm⁻¹, 2.0 km/s, 17 ps, 1.3%. The modes nearest Γ also stand for the longer waves that the mesh misses, so their shares, and those of the lowest frequencies, depend on the mesh. The four-phonon rates are sampled at random, so the lifetime and share of a mode that is scattered mostly that way can be far off.", "It would be 37% higher without four-phonon scattering, the same with one isotope of each element, and 1% lower by relaxation times, which treat every collision as resisting the flow. Tunnelling between modes gives 30% of it, or 0.22 W/(m K), which is left out of the shares of the heat above. Our own correction for the longest sound waves, which phono3py's mesh samples poorly, gives 7% of the conductivity. In grains of 100 nm, whose walls scatter every phonon, it is 0.68 W/(m K), or 92% as much. That includes 0.22 W/(m K) of tunnelling, which was calculated again with the walls' scattering added to the modes' widths. Of the heat in those grains, tunnelling aside, half is carried below 35 cm⁻¹ and nine tenths below 333, and the lowest three branches carry 63%. With tunnelling, the conductivity within such a grain is 0.67 W/(m K) along a, 0.32 along b and 1.14 along c. Tunnelling isn't calculated again for the mean values without four-phonon scattering and with one isotope of each element, but is held at 0.22 W/(m K).", "By the fitted force constants, the lowest optical mode at Γ is 47 cm⁻¹, with 81% of its kinetic energy on Bi and 18% on O; and the lowest mode of the waves that double the cell, at the zone-boundary point q = (1, 0, 0) ≡ (0, 1, 0), is 23 cm⁻¹, with 66% of its kinetic energy on Bi and 25% on Cs. Under 40 cm⁻¹ the fit can be off by tens of cm⁻¹, and can hide a weak instability. A mode can be low because its atoms are heavy, so these shares needn't show which atom is held most loosely.", "At 600 K its phonons are strongly damped. Heat then also shifts their frequencies, which is left out, and can change the value by a third or more.", "A separate calculation of its harmonic spectrum, by frozen waves, found no imaginary mode at its own wavevectors.", "The remaining notes are on the crystal's structure and ground state.", "Without spin–orbit coupling, a wide gap in r²SCAN of an oxide of Bi is typically within about 10% of the measured edge of absorption."]}, "run_times": {"this_property": ["Drawing of randomly displaced supercells: 2 s on 4 vCPUs (AMD EPYC).", "r²SCAN single point, 176 runs: from 7 s (24 atoms, 4 k-points) to 25 s (32 atoms, 2×2×2 k-mesh) on 4 vCPUs (AMD EPYC), summing to 45 min.", "r²SCAN single point, 6 runs (40 atoms): from 8 s (2×2×2 k-mesh) to 12 s (9 k-points) on 16 vCPUs (AMD EPYC), summing to 60 s.", "r²SCAN DFPT permittivity and Born charges with their ground state (8 atoms, 80 k-points, further k-points of its own for the field's response): 13 s on 16 vCPUs (Intel Xeon).", "phono3py and FourPhonon, phonon Boltzmann transport with three-phonon scattering and randomly sampled four-phonon processes, after a fit of force constants to given forces (8 atoms, 1,386 three-phonon q-points): 6.7 min on 16 vCPUs (AMD EPYC).", "Together these used 5.1 vCPU-hours."]}}